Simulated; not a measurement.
{"formula": "GeSi3", "space_group": "P-4m2", "property": "phonon-limited carrier mobility", "of": {"carriers": "electrons"}, "method": {"name": "Iterated Boltzmann equation with all phonons and electron–phonon matrix elements in PBEsol at the structure given, dipoles and quadrupoles included, on bands that our own script fitted to HSE06's, without spin–orbit coupling", "program": "ABINIT 10.8.3, and our DFT code for HSE06's bands", "known_error": "It leaves out defects, dopants and two-phonon scattering, and in our tests on ten mobilities it gave 0.7 to 3.2 times the measured value, and typically 1.7 times."}, "notes": ["The mobility is the ordered model's. Order can split the bands' edges, and scattering by disorder is left out, so the disordered alloy's may be several times lower.", "The conductivity mass is the harmonic mean over three axes.", "Values without an axis are means over directions.", "The acoustic phonons' share is that of the resistivity's mean over directions, on the coarser mesh of wavevectors."], "structure": {"cell": {"a": 3.885, "c": 5.493}, "sites": [["Ge", "1a", 0, 0, 0], ["Si", "1c", 0.5, 0.5, 0.5], ["Si", "2g", 0, 0.5, 0.2549]], "relaxed_in": "r²SCAN", "starting_structure": "an ordered model of a disordered alloy, made by putting other elements into a structure from the Materials Project or the Crystallography Open Database and relaxing it with the learned potential PET-OMat"}, "values": {"drift_mobility_300K_cm2_per_V_s": 2100, "drift_mobility_by_axis_300K_cm2_per_V_s": {"a": 1400, "c": 3500}, "weighted_mobility_300K_cm2_per_V_s": 460, "diffusion_coefficient_300K_cm2_per_s": 54, "momentum_relaxation_time_300K_fs": 450, "acoustic_branches_share_of_resistance_to_nearest_5_percent": 45, "conductivity_mass_300K_in_electron_masses": 0.37, "conductivity_mass_by_axis_300K_in_electron_masses": {"a": 0.54, "c": 0.23}, "density_of_states_mass_of_all_valleys_300K_in_electron_masses": 0.36, "effective_density_of_states_300K_1e19_per_cm3": 0.55, "modelled_seebeck_coefficient_at_1e18_per_cm3_300K_microvolt_per_K": -290, "modelled_highest_power_factor_300K_microwatt_per_cm_K2": 35, "electronic_permittivity": 12.2, "static_permittivity": 12.2}, "ground_state": {"method": "r²SCAN", "program": "our DFT code", "energy_above_hull_meV_per_atom": 8, "magnetic_order": "none"}, "notes_on_the_results": {"notes": ["The electrons lie in one valley at M. The band's next minimum is 0.17 eV further from the gap, in two valleys near k = (0, 0, 0.15) in the cell's reciprocal vectors.", "The permittivities are PBEsol's, with its gap widened by 0.66 eV, as much as HSE06 widens it between PBEsol's edges. The atoms' motion adds next to nothing to the permittivity, so the optical phonons set up almost no electric field.", "The Seebeck coefficient and the power factor are from a model with these carriers alone, in which the conductivity is a power of the energy, fitted to the Boltzmann equation's solution. The power factor is the highest within the doping that the model covers, at about 4 × 10¹⁸ per cm³. The model leaves out scattering by dopants, screening by their carriers, and phonon drag. In our tests on 19 samples of seven crystals, within the doping that it covers, the model gave 0.3 to 1.4 times the measured Seebeck coefficients, and typically 0.8 times. It gave 1.2 to 6 times four measured power factors.", "With PBEsol's own bands (conductivity mass 0.36 mₑ) and electronic permittivity (14.2), the mobility would be about 1.1 times as high. With a third as many wavevectors for the carriers, the mobility is 2% higher. That is for the mean. The coarser mesh gives 1,400 in the basal plane and 3,700 along c.", "The remaining notes are on the crystal's structure and ground state.", "At its size, the gap in r²SCAN is typically 20 to 40% too narrow, by our tests, and can be under half the real one."]}, "run_times": {"this_property": ["ABINIT, PBEsol search for band valleys with its ground state (4 atoms): 46 s on 32 vCPUs (Intel Xeon).", "ABINIT, PBEsol DFPT electron–phonon coupling with its ground state and iterative Boltzmann mobilities (4 atoms, 48-point q-mesh, k-meshes up to 54×54×56 near the band edge): 11 min on 60 vCPUs (AMD EPYC)."]}}